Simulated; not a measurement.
{"formula": "LaNiIrSnP", "space_group": "P4/nmm", "property": "plasma frequency and Fermi velocity", "method": {"name": "r²SCAN", "program": "The DFT code and BoltzTraP2 26.3.1", "known_error": "In our tests on 28 metals, its plasma frequencies missed the measured ones by 13% in the median and were mostly too high, most of all in the magnets Fe and FeSn, at 1.7 and 2.6 times the measured."}, "notes": ["BoltzTraP2 interpolated the bands from 126 irreducible k-points. The sums over the Fermi surface are at 300 K, without spin–orbit coupling. The plasma frequency is Drude's, unscreened. All electrons are taken to have one mean free path λ, which isn't calculated. Correlations that make electrons heavier are left out."], "structure": {"origin_choice": 2, "cell": {"a": 4.134, "c": 10.506}, "sites": [["La", "2c", 0.25, 0.25, 0.2362], ["Ni", "2c", 0.25, 0.25, 0.6589], ["Ir", "2a", 0.75, 0.25, 0], ["Sn", "2b", 0.75, 0.25, 0.5], ["P", "2c", 0.25, 0.25, 0.8694]], "relaxed_in": "r²SCAN", "starting_structure": "a calculated one from the Open Quantum Materials Database"}, "values": {"plasma_frequency_eV": 3.41, "rms_fermi_velocity_1e5_m_per_s": 4.61, "resistivity_times_mean_free_path_1e-16_ohm_m2": 21.1, "lowest_plasma_frequency_eV": 3.11, "highest_plasma_frequency_eV": 3.54, "resistivity_times_mean_free_path_along_best_axis_1e-16_ohm_m2": 19.3, "resistivity_times_mean_free_path_along_worst_axis_1e-16_ohm_m2": 25.8}, "ground_state": {"method": "r²SCAN", "program": "dft", "energy_above_hull_meV_per_atom": 39, "magnetic_order": "none"}, "notes_on_the_results": {"notes": ["The plasma frequency is 3.54 eV in the ab plane and 3.11 along c, with a root mean square of 3.41. On their own k-mesh, these sums have 0.37 states per eV and atom at the Fermi level.", "The resistivity times λ is 19.3 × 10⁻¹⁶ Ω m² in the ab plane and 25.8 along c, with a harmonic mean of 21.1."]}, "run_times": {"this_property": ["r²SCAN single point with band energies (10 atoms, 256 k-points, bands at 50 k-points): 14 s on 4 vCPUs (AMD EPYC).", "r²SCAN single point with band energies, 2 runs (10 atoms, 256 k-points): 9 s (bands at 126 k-points) and 16 s (bands at 320 k-points) on 16 vCPUs (AMD EPYC).", "BoltzTraP2, band interpolation and Boltzmann transport, 2 runs (10 atoms, 4 bands): 4 s (50 irreducible k-points) and 4 s (126 irreducible k-points) on 4 vCPUs (AMD EPYC).", "Together these used 8.1 vCPU-minutes."]}}